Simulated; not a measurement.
{"material": "amorphous Al₂O₃", "defect": "F in place of O", "method": "These results are calculated by density functional theory, in the hybrid HSE06 unless a key names another functional. The film is modelled by 6 periodic cells, with no surface, which were chosen from 8 for a low energy and a wide gap. First the learned potential PET-MAD-S 1.6 quenched them from the melt at about 60 K/ps, with springs to keep hot anions from pairing. r²SCAN then aged each by keeping whichever of over 100 local disturbances lowered it, and r²SCAN+rVV10 relaxed it to zero stress. Plain r²SCAN then relaxed its atoms once more. Each site is a random O atom of a cell. The film only relaxes about the defect, and isn't melted or annealed with it, so an impurity that was there during growth may be bonded otherwise. Our plane-wave PAW DFT code relaxed each charge at fixed volume and spin, first in r²SCAN (500 eV) from distorted starts and from the neighbouring charges' structures, and then in HSE06 (450 eV) from the best of those, at the k-point (¼, ¼, ¼), with Γ too for the band edges. Spin–orbit coupling and zero-point motion are left out. Charged cells have Kumagai and Oba's correction, and vertical levels that of Gake et al., both in our own code, with the film's dielectric constants from perturbation theory in r²SCAN, at Γ in one to three of its cells.", "known_error": "In our tests, mostly on vacancies, H and main-group guests in oxides and nitrides, a site's thermodynamic level in HSE06 moved by 0.05 eV in VASP at the same structures (root mean square), by 0.2 in a cell four times as large, and by 0.2 with 60% more starts, which moved a mean of six sites by 0.1. Most hardly moved, and a few by 1 eV or more. Those starts moved HSE06's vertical levels by 0.4 eV, and formation energies in both HSE06 and r²SCAN by 0.2, apart from two sites in Si₃N₄. Where we compared them, HSE06's gaps of such cells lay from about 1.5 eV under measured ones (SiO₂ and AlN) to about 1 over (Nb₂O₅), so whether a level near an edge is in a real film's gap isn't settled.", "check_against_measurements": "In HSE06, eleven vertical levels in amorphous oxides were 0.9 eV from measured absorption, photoemission and detrapping energies (root mean square), which misses our bar of 0.6, though an absorption also has the attraction that these leave out. The error in a change was 1.2 eV, against 2.1 for predicting none. HSE06's thermodynamic levels in two silicate glasses failed against redox potentials in melts: under 80% of pairs were in order, and changes were worse than predicting none. A melt compensates each charge and these cells don't, and the errors follow the defect's charge, by about 1 eV for each unit.", "definitions": "A level is the Fermi level at which two relaxed charges are equal in energy, whatever barrier lies between them. A vertical level keeps the atoms of its first charge, and has no attraction between electron and hole. Each method's edges are its own highest filled and lowest empty levels of the same cell with nothing added. They can be tail states, and they and the film's own traps can lie on the miscoordinated atoms that a fast quench leaves. U is the level at which a charge gains an electron less that at which it loses one. It is given only at sites where every carrier is on or beside the defect, so its mean needn't be the difference of the mean levels. A carrier counts as spread if under about half of it lies in a sphere of 15 atoms' volume. So small a cell can't hold a shallow, hydrogen-like state. A state with no unpaired electron is spin-restricted. Each method has its own state of each charge, which is the lowest that it found, except that one with a spread carrier has to be 0.7 eV lower to count, and one with a carrier trapped elsewhere 0.5 eV. Charges that weren't tried can be lower, as the film itself can trap further carriers. A bond is any contact within 0.45 Å of the covalent radii's sum that no third atom bridges at over 80°. Formation energies have the Fermi level at the method's own valence edge, and exchange atoms with F₂ molecules and O₂ molecules. They leave out what the glass itself gained, where undoing the defect shows a gain. An atom's spin or share is that in its Voronoi cell.", "charges_tried": ["+1", "0", "−1"], "site": "4 of 6", "place_angstrom": [4.58, 10.24, 8.76], "bonds_of_the_O_that_was_there_in_r2scan": "Al at 1.75, Al at 1.80, Al at 1.86 Å", "the_host_cells_atoms_by_number_of_bonds_in_r2scan": {"Al": {"4": 21, "5": 19, "6": 4}, "O": {"2": 3, "3": 55, "4": 8}}, "structure_before_relaxing_made_from_the_r2scan_host": {"lattice_angstrom": [[10.424, -0.027, -0.093], [-0.027, 10.313, 0.183], [-0.093, 0.183, 10.787]], "positions_angstrom": {"Al1": [9.85, 7.89, 7.23], "Al2": [8.38, 10.27, 3.46], "Al3": [8.18, 6.14, 5.24], "Al4": [0.93, 5.05, 7.98], "Al5": [5.69, 5.9, 3.45], "Al6": [1.79, 2.8, 6.66], "Al7": [2.08, 7.62, 9.2], "Al8": [0.08, 8.21, 1.06], "Al9": [9.79, 3.28, 1.02], "Al10": [8.71, 2.98, 4.95], "Al11": [10.12, 2.55, 9.22], "Al12": [8.47, 6.77, 2.45], "Al13": [10.08, 0.54, 0.66], "Al14": [3.24, 4.98, 10.33], "Al15": [7.33, 9.26, 1.21], "Al16": [2.07, 2.69, 1.3], "Al17": [3.7, 8.1, 3.71], "Al18": [0.57, 10.31, 8.27], "Al19": [4.55, 8.71, 7.82], "Al20": [1.11, 3.77, 4.0], "Al21": [7.0, 4.53, 1.14], "Al22": [7.27, 2.22, 7.83], "Al23": [0.56, 6.94, 4.16], "Al24": [3.09, 0.66, 7.78], "Al25": [1.94, 8.87, 6.0], "Al26": [5.42, 0.74, 9.89], "Al27": [2.8, 9.81, 0.2], "Al28": [8.32, 0.25, 6.35], "Al29": [4.83, 7.76, 10.85], "Al30": [5.78, 5.76, 9.36], "Al31": [1.36, 9.85, 2.83], "Al32": [8.49, 5.01, 8.98], "Al33": [4.83, 2.98, 2.82], "Al34": [5.96, 4.3, 5.68], "Al35": [7.58, 2.14, 2.01], "Al36": [8.29, 9.9, 9.42], "Al37": [4.92, 10.07, 2.38], "Al38": [0.58, 5.84, 0.12], "Al39": [6.44, 8.54, 5.09], "Al40": [7.16, 7.53, 7.83], "Al41": [3.32, 6.19, 6.44], "Al42": [2.79, 5.4, 2.52], "Al43": [4.75, 3.17, 8.2], "Al44": [2.83, 1.24, 3.98], "O45": [5.56, 4.17, 3.92], "O46": [1.97, 10.01, 4.57], "O47": [4.52, 1.31, 3.33], "O48": [7.72, 4.46, 5.35], "O49": [6.88, 5.97, 2.14], "O50": [10.33, 3.52, 5.09], "O51": [5.96, 8.41, 6.79], "O52": [3.22, 9.2, 2.4], "O53": [8.24, 1.85, 3.64], "O54": [3.39, 2.39, 7.51], "O55": [9.81, 0.73, 9.14], "O56": [4.82, 5.53, 5.99], "O57": [9.09, 9.28, 0.43], "O58": [5.7, 8.5, 1.32], "O59": [8.51, 8.28, 8.72], "O60": [3.24, 8.37, 10.4], "O61": [0.69, 3.5, 2.28], "O62": [7.19, 5.14, 10.3], "O63": [3.4, 7.29, 7.88], "O64": [0.7, 7.7, 10.39], "O65": [2.95, 3.34, 10.73], "O66": [8.33, 1.98, 6.3], "O67": [3.35, 9.64, 6.79], "O68": [8.52, 3.22, 8.68], "O69": [0.81, 8.07, 2.81], "O70": [9.85, 5.92, 7.98], "O71": [3.28, 3.71, 2.51], "O72": [7.43, 0.41, 7.87], "O73": [9.67, 6.57, 1.18], "O74": [8.33, 7.39, 6.39], "O75": [7.07, 5.76, 8.03], "O76": [0.75, 3.31, 8.11], "O77": [4.43, 4.73, 8.86], "O78": [4.77, 5.8, 0.14], "O79": [2.07, 4.93, 6.65], "O80": [6.86, 10.19, 10.44], "O81": [9.73, 9.74, 6.96], "O82": [2.08, 0.24, 9.22], "O83": [9.32, 6.28, 3.92], "O84": [8.41, 3.87, 1.92], "O85": [2.13, 5.55, 0.95], "O86": [8.74, 1.76, 0.73], "O87": [8.11, 8.49, 2.66], "O88": [1.13, 9.77, 0.95], "O89": [5.97, 3.09, 6.9], "O90": [7.7, 9.79, 5.05], "O91": [1.84, 5.76, 9.33], "O92": [1.09, 8.53, 7.98], "O93": [2.3, 2.68, 4.87], "O94": [6.9, 0.36, 2.12], "O95": [0.58, 2.12, 0.19], "O96": [2.08, 1.26, 2.37], "O97": [9.89, 4.59, 10.34], "O98": [0.5, 7.74, 5.73], "O99": [5.18, 9.02, 3.98], "O100": [2.96, 7.53, 5.2], "O101": [1.43, 1.04, 6.93], "O102": [5.89, 2.27, 9.2], "O103": [5.72, 7.63, 9.23], "O104": [1.58, 5.5, 3.81], "O105": [10.02, 0.15, 2.51], "O106": [4.37, 0.39, 0.47], "O107": [6.69, 6.85, 4.54], "O108": [6.06, 3.04, 1.57], "O109": [4.11, 6.49, 2.99], "F110": [4.58, 10.24, 8.76]}}, "gap_in_hse06_ev": 5.44, "gap_in_r2scan_ev": 4.34, "levels": [{"charges": "+1/0", "above_valence_edge_in_hse06_ev": 5.3, "below_conduction_edge_in_hse06_ev": 0.14, "above_valence_edge_in_r2scan_ev": 4.38, "notes_on_hse06": ["Here the spin changes on the atoms beside the F, and hardly on the F itself."]}, {"charges": "0/−1", "above_valence_edge_in_hse06_ev": 4.78, "below_conduction_edge_in_hse06_ev": 0.65, "above_valence_edge_in_r2scan_ev": 3.98, "notes_on_hse06": ["Here a carrier lies mainly on the film's atoms beyond the defect's first neighbours at charge −1, in a trap that the film has anyway or that the defect made."]}, {"charges": "+1/−1", "above_valence_edge_in_hse06_ev": 5.04, "below_conduction_edge_in_hse06_ev": 0.4, "above_valence_edge_in_r2scan_ev": 4.18, "notes_on_hse06": ["Here a carrier lies mainly on the film's atoms beyond the defect's first neighbours at charge −1, in a trap that the film has anyway or that the defect made."]}], "vertical_levels": [{"from_charge": "0", "to_charge": "+1", "above_valence_edge_in_hse06_ev": 2.67, "below_conduction_edge_in_hse06_ev": 2.76}], "states_in_hse06": [{"charge": "+1", "unpaired_electrons": 0, "lowest_of_the_charges_tried_at_fermi_levels": "below 5.04 eV", "formation_energy_in_hse06_ev": -2.93, "formation_energy_in_r2scan_ev": -2.05, "correction_included_in_hse06_ev": 0.23, "bonds_of_the_added_F": "Al at 1.81, Al at 1.95, Al at 2.17 Å", "unpaired_electrons_tried_in_either_method": [0], "starts": {"HSE06": 1, "r²SCAN": 7}, "largest_force_ev_per_angstrom": 0.027, "relaxed_positions_of_atoms_that_moved_over_0.15_angstrom": {"Al19": [4.54, 8.55, 7.83], "Al24": [2.95, 0.73, 7.7], "Al26": [5.48, 0.83, 9.99]}}, {"charge": "0", "unpaired_electrons": 1, "carriers": "on or beside the defect", "formation_energy_in_hse06_ev": 2.37, "formation_energy_in_r2scan_ev": 2.33, "bonds_of_the_added_F": "Al at 1.77, Al at 1.80 Å", "atoms_with_most_spin": [{"atom": "Al24", "spin": 0.25, "from_the_added_atom_angstrom": 2.6, "bonds": "O at 1.79, O at 1.80, O at 1.82, O at 1.85 Å"}, {"atom": "Al43", "spin": 0.16, "from_the_added_atom_angstrom": 3.6, "bonds": "O at 1.75, O at 1.75, O at 1.81, O at 1.82 Å"}, {"atom": "Al26", "spin": 0.14, "from_the_added_atom_angstrom": 1.8, "bonds": "O at 1.74, O at 1.76, O at 1.79, F at 1.80 Å"}], "other_minima": [{"uncorrected_energy_over_this_in_hse06_ev": 0.29, "unpaired_electrons": 1, "carriers": "some spread over the cell"}], "unpaired_electrons_tried_in_either_method": [1], "starts": {"HSE06": 4, "r²SCAN": 11}, "largest_force_ev_per_angstrom": 0.034, "relaxed_positions_of_atoms_that_moved_over_0.15_angstrom": {"Al6": [1.62, 2.87, 6.52], "Al19": [4.54, 8.56, 7.78], "Al24": [3.0, 0.89, 7.77], "Al43": [4.67, 3.02, 8.21], "O54": [3.28, 2.58, 7.25], "O67": [3.39, 9.72, 6.98], "F110": [4.92, 9.84, 8.94]}}, {"charge": "−1", "unpaired_electrons": 0, "carriers": "some trapped elsewhere in the film", "lowest_of_the_charges_tried_at_fermi_levels": "above 5.04 eV", "formation_energy_in_hse06_ev": 7.15, "formation_energy_in_r2scan_ev": 6.31, "correction_included_in_hse06_ev": 0.26, "bonds_of_the_added_F": "Al at 1.72, Al at 1.89 Å", "trapped_pairs": [{"what": "a pair of electrons", "mainly_on": [{"atom": "Al24", "share": 0.22, "from_the_added_atom_angstrom": 2.7, "bonds": "O at 1.84, O at 1.84, O at 1.89, O at 1.92 Å"}, {"atom": "Al26", "share": 0.18, "from_the_added_atom_angstrom": 1.9, "bonds": "O at 1.78, O at 1.84, O at 1.85, F at 1.89 Å"}, {"atom": "Al43", "share": 0.15, "from_the_added_atom_angstrom": 3.7, "bonds": "O at 1.78, O at 1.80, O at 1.85, O at 1.85 Å"}, {"atom": "O102", "share": 0.12, "from_the_added_atom_angstrom": 3.4, "bonds": "Al at 1.78, Al at 1.84, Al at 1.85 Å"}]}], "other_minima": [{"uncorrected_energy_over_this_in_hse06_ev": 1.03, "unpaired_electrons": 2}], "unpaired_electrons_tried_in_either_method": [0, 2], "starts": {"HSE06": 2, "r²SCAN": 18}, "largest_force_ev_per_angstrom": 0.054, "relaxed_positions_of_atoms_that_moved_over_0.15_angstrom": {"Al19": [4.51, 8.61, 7.68], "Al24": [3.12, 0.95, 7.88], "Al26": [5.33, 0.89, 9.76], "Al30": [5.83, 5.58, 9.32], "Al43": [4.71, 2.89, 8.27], "O54": [3.34, 2.63, 7.17], "O67": [3.38, 9.77, 6.96], "O77": [4.46, 4.57, 8.87], "O79": [1.98, 5.05, 6.57], "O93": [2.16, 2.69, 4.77], "O102": [6.18, 2.38, 9.29], "O103": [5.82, 7.39, 9.22], "F110": [4.93, 9.59, 9.03]}}]}